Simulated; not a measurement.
{"fragment": "H2O", "formula": "H2O", "covered_by": "(CH3)3CN*, 5 in the cell, or 3.0 a nm²", "face": "Mo(321)", "about": "Part of a network of reactions for the thermal atomic layer deposition of Mo on itself. The slab was cut from the crystal at rev-vdW-DF2's lattice (a = 3.149 Å), and is 8.2 Å thick, with its lowest 45% of atoms held. It has narrow (110) terraces, between close-packed steps. In rev-vdW-DF2's tests of this slab with Cl, CO and an adatom, a finer k-mesh than the energies' moved an energy of adsorption by up to 0.02 eV (0.9%), a wider cell (where the site was the same) by 0.010 eV (0.5%), and more held layers by 0.007 eV (0.4%), where the percentages are of those energies' mean size.", "method": "Plane-wave PAW DFT in our DFT code. rev-vdW-DF2 made the structures and vibrations, from starts that learned potentials proposed, and r²SCAN+rVV10, optB88-vdW and RPBE are single points on those structures. optB88-vdW is close kin to rev-vdW-DF2, so their agreement shows little. RPBE has no dispersion, so it binds large fragments too weakly, to the slab and to each other. A star marks what is adsorbed. Energies are electronic, with no zero-point energy unless they say so. PET-MAD ran with D3 dispersion. The slab is Mo99, with its lowest 45 atoms held, in a cell of 1.67 nm² by 25 Å, with a dipole correction. Its k-mesh is 2×2 shifted for structures and 2×2 shifted for energies, which are extrapolated from a Gaussian smearing of 0.2 eV. Each energy had a search for lower electronic states. rev-vdW-DF2's also tested for a magnet, and the other methods have spin only where it found one. In a bond or a structure the slab's atoms are marked (s) and the layer's (l), and z is from the slab's highest atom under the layer alone. Atoms count as bonded within 1.22 times the sum of their covalent radii plus 0.1 Å, and hollows of different stacking aren't told apart. Wavenumbers are with the slab held still, so by the reduced mass the stretch of a bond to one of its atoms is too low, by up to about half where that atom is much the lighter. The layer is held still too, so the stretch of a heavy atom's bond to one of its light atoms can be several times too low. The layer's copies are spectators, and whatever the equation names is added to them. Every structure has that same count, which stay whole on the slab but are arranged anew, and its energy is taken against the layer alone, as its own search arranged it, which needn't be the lowest way. What is added can squeeze the spectators into the rest of a small cell, which can cost more than on a wide face at this coverage. Only a metal atom that is added, bare or in a complex, may bond to spectators, and not if one of its ligands is their like. Any other bond to one counts as another species, and so as another step. Whether such a layer would form, or last at a process's temperature, isn't tested here.", "the_layer_alone_in_rev-vdW-DF2": {"copies_by_their_bonds": {"N to 3 Mo": 4, "N to 2 Mo": 1}}, "known_errors": ["Against 9 binding energies of H, O and small molecules on Ru, Rh and Ir, derived from measurements, the mean absolute error was 0.33 eV (29% of the mean size) in rev-vdW-DF2, 0.49 (43%) in r²SCAN+rVV10, 0.33 (29%) in optB88-vdW and 0.29 (25%) in RPBE. In rev-vdW-DF2, all of them were too strong. RPBE's error is mostly that of NH₃ and two alkanes, which it binds too weakly or not at all. In rev-vdW-DF2, 7 differences between them of over 0.2 eV (0.61 on average) were 25% off, and 100% had the right sign. So rev-vdW-DF2 missed our pass mark (0.2 eV and 25%, with differences under 50% off and 85% right in sign). Trends between faces are barely tested. No measured case had a halogen, a precursor or a large ligand, or was on Mo or a compound.", "That check is of clean faces. Among spectators only two values were checked, water's binding among O on Ru and CO's barrier to burning among O on Rh (with 0.44 of a layer, against the measured 0.5), and the mean absolute error was 0.18 eV (20% of the mean size) in rev-vdW-DF2, 0.33 (37%) in r²SCAN+rVV10, 0.18 (21%) in optB88-vdW and 0.27 (30%) in RPBE. These are too few for a pass.", "A lower arrangement may exist. A fragment that is no step's reactant has seldom had such a start.", "Of 161 random states and tops on covered faces, a search twice as long from another seed found one lower by over 0.1 eV for 29 (18%), by 1.12 eV at most, and only a higher one for 25. It found one for 1 of the 2 that had none.", "In 14 random cases with no spin in the narrower cells, VASP's r²SCAN+rVV10 gave the saddles' heights over their two ends within 0.008 eV of this program's on average (1.0% of their mean size), and 0.04 eV at worst."], "search": "The learned potential PET-MAD relaxed 65 starts, and then 32 changes to the lowest. Some were set aside, as it bonded to a spectator (1 start). Another learned potential relaxed the lowest again. DFT relaxed 4 of the proposed structures.", "reaction": "H2O(g) → H2O*", "its_energy_eV": {"covered": {"rev-vdW-DF2": -0.77, "r²SCAN+rVV10": -0.89, "optB88-vdW": -0.79, "RPBE": -0.19, "range": "0.70 eV, 106% of their mean size (0.12 eV without RPBE)", "signs": "agree"}, "clean": {"rev-vdW-DF2": -0.85, "r²SCAN+rVV10": -0.98, "optB88-vdW": -0.85, "RPBE": -0.47}}, "rise_from_the_clean_face_eV": {"rev-vdW-DF2": 0.08, "r²SCAN+rVV10": 0.09, "optB88-vdW": 0.06, "RPBE": 0.28, "range": "0.22 eV, 173% of their mean size (0.03 eV without RPBE)", "signs": "agree"}, "in_rev-vdW-DF2": {"bonded": "O to 1 Mo", "bonded_on_the_clean_face": "O to 1 Mo", "bonds_to_the_slab_Å": {"O1–Mo(s)": [2.35]}, "own_bonds_Å": {"O1–H2": 1.0, "O1–H3": 0.98}, "bader_charge_e": -0.05, "bader_charges_e": {"O1": -1.16, "H2": 0.54, "H3": 0.56}, "work_function_eV": {"the_layer_alone": 3.49, "with_it": 3.45}, "wavenumbers_cm-1": "131 148 195 247 538 610 1526 3220 3559", "to_the_nearest_spectators_Å": ["H3–H(l) 1.88", "O1–H(l) 2.67", "O1–H(l) 2.67"], "structure_Å": "O1 0.00 0.00 1.78; H2 -0.76 0.31 1.21; H3 0.53 0.81 1.92; Mo(s) 1.00 -1.13 -0.03; H(l) 2.20 1.62 1.68; H(l) -0.83 -2.05 3.28; H(l) 2.13 -0.29 3.37"}, "notes": ["Some of the clean face's values are from a cell of another width."], "run_times": ["a search for a fragment's layers with the learned potential PET-MAD (225 atoms): 6,111 s on 16 vCPUs (AMD EPYC).", "anneals by molecular dynamics, and relaxations with a learned potential, and not DFT (169 atoms): 160 s on one shared H100.", "relaxations with a learned potential, and not DFT, 2 runs (169 to 172 atoms): 2 s each on one shared H100.", "rev-vdW-DF2 relaxation of a slab in our DFT code, 9 runs (169 to 172 atoms): 230 to 715 s each on 16 vCPUs (AMD EPYC, Intel Xeon).", "rev-vdW-DF2 single point on a slab in our DFT code, with a search for lower electronic states, 6 runs (169 to 172 atoms): 82 to 1,796 s each on 16 vCPUs (AMD EPYC, Intel Xeon).", "a search for a fragment's poses with the learned potential PET-MAD (102 atoms): 138 s on 16 vCPUs (AMD EPYC).", "a search for a fragment's poses among spectators with the learned potential PET-MAD (172 atoms): 784 s on 16 vCPUs (Intel Xeon).", "r²SCAN+rVV10 single point on a slab in our DFT code, with a search for lower electronic states, 3 runs (169 to 172 atoms): 408 to 521 s each on 16 vCPUs (Intel Xeon).", "optB88-vdW single point on a slab in our DFT code, with a search for lower electronic states, 3 runs (169 to 172 atoms): 80 to 159 s each on 16 vCPUs (AMD EPYC, Intel Xeon).", "RPBE single point on a slab in our DFT code, with a search for lower electronic states, 3 runs (169 to 172 atoms): 65 to 163 s each on 16 vCPUs (AMD EPYC, Intel Xeon).", "rev-vdW-DF2 force constants of an adsorbate by finite differences in our DFT code (172 atoms): 711 s on 16 vCPUs (AMD EPYC)."]}